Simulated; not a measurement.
{"formula": "Mg2Co2In", "space_group": "Immm", "property": "relaxed structure and formation energy", "method": {"name": "r²SCAN", "program": "dft", "known_error": "On magnetic metals in our tests, it missed measured formation enthalpies by 0.08 eV per atom and volumes by 2% on average. Its competing phases and elements may have used any of our builds. Put on one zero, their energies agreed within 0.13 meV per atom in nine of ten, but about one magnetic run in fifty ended in another state."}, "notes": ["The hull is built from a list of measured and predicted phases of these elements, in the same method. Most of those were relaxed by a learned potential and then loosely by DFT, which in a few left the potential's cell as it was.", "In our tests the cohesive energies of 22 transition metals missed by 0.4 eV per atom on average, and a compound carries its elements' errors in proportion.", "The states at the Fermi level are averaged over about 0.1 eV.", "The formation energy is relative to hcp Mg, ferromagnetic fcc Co (lower in r²SCAN than its usual form) and tetragonal In.", "Our list of phases has no other structure of this formula, so none was compared.", "r²SCAN puts the magnetic metals Cr, Fe and Co too low in energy beside many of their compounds, so one that has been made can seem unstable, most of all where that element is among its competing phases. In our tests, the formation energies of CoSb, Co₂P, Zr₂Co, HfCo₂, FeGe, FeSi and Cr₃Si lay about 0.1 to 0.2 eV per atom above measured ones, but those of Pt's alloys with Cr or Fe (CrPt₃, FePt, FePt₃ and Fe₃Pt) lay about as far below.", "r²SCAN can give a metal moments that are too large, or that the real one lacks, and can choose the wrong order."], "caution": "Some of these results are doubtful; see the notes after them.", "structure": {"cell": {"a": 4.325, "b": 5.115, "c": 7.644}, "sites": [["Mg", "4i", 0, 0, 0.3068], ["Co", "4g", 0, 0.2722, 0], ["In", "2b", 0, 0.5, 0.5]], "relaxed_in": "r²SCAN", "before_relaxation": {"source": "a guess, made by putting other elements into a known structure and scaling its cell", "space_group": "Immm", "cell": {"a": 3.792, "b": 5.365, "c": 8.41}, "sites": [["Mg", "4i", 0, 0, 0.2956], ["Co", "4g", 0, 0.2742, 0], ["In", "2b", 0, 0.5, 0.5]]}}, "values": {"formation_energy_eV_per_atom": 0.13, "energy_above_hull_meV_per_atom": 208, "cohesive_energy_eV_per_atom": 2.92, "band_gap_eV": 0.0, "states_at_fermi_level_per_eV_per_atom": 0.31, "unenhanced_sommerfeld_coefficient_mJ_per_K2_per_mol_of_atoms": 0.72, "density_g_per_cm3": 5.52, "volume_Å3_per_atom": 16.91, "magnetic_order": "antiferromagnetic", "kind_of_order_is_decided_in_this_method": true, "net_moment_μB_per_formula_unit": 0.0, "dimensions_of_bonding": 3, "is_polar": false, "nearest_neighbours_Å": {"Co–Co": 2.33, "Co–In": 2.57, "Mg–Co": 2.73}, "neighbours": {"Mg": "6 Co (2 at 2.73 and 4 at 2.87 Å), 4 In (2 at 2.95 and 2 at 3.19 Å) and 1 Mg at 2.95 Å", "Co": "2 Co at 2.33 and 2.78 Å, 2 In at 2.57 Å and 6 Mg (2 at 2.73 and 4 at 2.87 Å)", "In": "4 Co at 2.57 Å and 8 Mg (4 at 2.95 and 4 at 3.19 Å) [distorted icosahedron]"}, "lowest_mixture_of_other_formulas": [{"formula": "Mg2In", "space_group": "P-62m", "share_of_atoms": 0.6, "formation_energy_eV_per_atom": -0.13, "structure_is_from": "the Materials Project"}, {"formula": "Co", "share_of_atoms": 0.4}], "energy_above_that_mixture_meV_per_atom": 208}, "notes_on_the_results": {"notes": ["DFT reaches this structure both by itself and after a learned potential has taken the relaxation's first steps. No distortion of lower symmetry was looked for, except any that an order of spins or orbitals brings, so the crystal may be unstable against one.", "The crystal's relaxation moved far from the starting structure."]}, "run_times": {"relaxation_and_ground_state": ["The learned potential PET-OMat, first guess at the structure, which DFT may not use (5 atoms): 7 s on 4 vCPUs (AMD EPYC).", "r²SCAN single point, 12 runs: from 6 s (5 atoms, 576 k-points, light settings) to 21 s (5 atoms, 576 k-points, spin-polarised, light settings) on 4 vCPUs (AMD EPYC), summing to 2.8 min.", "r²SCAN single point, 9 runs (spin-polarised): from 9 s (10 atoms, 288 k-points, light settings) to 27 s (20 atoms, 256 k-points, light settings) on 16 vCPUs (AMD EPYC), summing to 1.9 min.", "r²SCAN relaxation, 4 runs (spin-polarised): from 12 s (5 atoms, 576 k-points, 6 steps) to 23 s (10 atoms, 240 k-points, 7 steps) on 16 vCPUs (AMD EPYC), summing to 71 s.", "r²SCAN relaxation, 2 runs (5 atoms, 192 k-points, spin-polarised): 9 s (2 steps) and 15 s (7 steps) on 4 vCPUs (AMD EPYC).", "r²SCAN single point (10 atoms, 288 k-points, spin-polarised, light settings): 35 s on 4 vCPUs (AMD EPYC).", "r²SCAN single point with band energies (10 atoms, 540 k-points, bands at 240 k-points, spin-polarised): 19 s on 16 vCPUs (AMD EPYC).", "Together these used 70 vCPU-minutes."]}}